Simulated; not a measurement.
{"formula": "ScRhAl2", "space_group": "Cmcm", "property": "optical response and colour of a metal", "method": {"name": "r²SCAN", "program": "dft", "known_error": "In our tests on 21 metals, its reflectance near 633 nm missed the measured one by 4 percentage points in the median, but by 19 to 28 in copper, TiN and AuAl₂, and in an earlier test by 38 in VN."}, "notes": ["The spectrum is that of independent particles, without local fields or spin–orbit coupling. The free electrons' damping isn't calculated, but taken as 0.1 eV. The transitions between bands are smeared by 0.1 eV, and their lifetimes, which would smooth peaks and dips, are left out.", "A reflectance is a flat surface's at normal incidence, and the colour is that of its mirror reflection in daylight. They and ε are means over polarisations. The film is free-standing and has that mean ε, and the sunlight is AM1.5G. The sphere is far smaller than the wavelength, and a value for a range is a mean over photon energy.", "The lowest plasmon is taken as the first energy at which ε₁ rises through zero with an ε₂ under 2, or under 5 if that zero is sharp. The strongest peak of energy loss can lie far higher. Over 8 eV ε₁ often grazes zero, so the plasmon can be many eV wide, and another zero could have counted. Its energy hasn't been tested against measurement."], "values": {"unscreened_plasma_energy_of_free_electrons_eV": 4.61, "least_unscreened_plasma_energy_over_polarisations_eV": 4.39, "polarisation_of_plasmon_and_onset": "none, as they are those of the mean ε", "lowest_plasmon_eV": 15.74, "interband_onset_eV": null, "reflectance_percent": {"450 nm": 47, "550 nm": 50, "633 nm": 57, "650 nm": 58}, "permittivity_at_633_nm": {"ε1": -3.7, "ε2": 15}, "interband_ε2": {"0.5 eV": 56, "0.75 eV": 43, "1 eV": 29, "1.25 eV": 27, "1.5 eV": 22, "2 eV": 14, "3 eV": 12, "5 eV": 8.0}, "plasmonic_quality_−ε1/ε2_at_633_nm": 0.25, "colour_CIELAB": {"L*": 77, "a*": 3, "b*": 4, "C*": 5}, "sunlight_absorbed_by_an_opaque_piece_percent": 40, "daylight_through_a_10_nm_film_percent": 31, "width_of_hyperbolic_range_eV": 0.0, "absorption_of_a_small_sphere_in_water_um2_per_um3": {"400 to 700 nm": 19, "700 to 1350 nm": 5.6}, "mean_interband_ε2_from_800_to_2500_nm": 34}, "structure": {"cell": {"a": 4.134, "b": 9.485, "c": 6.938}, "sites": [["Sc", "4c", 0, 0.0686, 0.25], ["Rh", "4c", 0, 0.7899, 0.25], ["Al", "8f", 0, 0.3544, 0.0528]], "relaxed_in": "r²SCAN", "starting_structure": "a calculated one from the Alexandria database"}, "ground_state": {"method": "r²SCAN", "program": "dft", "energy_above_hull_meV_per_atom": 52, "magnetic_order": "none"}, "notes_on_the_results": {"notes": ["The free electrons' plasma energy is 4.61 eV (4.8 along a, 4.4 along b and 4.7 along c). The mean ε₁ first rises through zero at 3.88 eV, but with an ε₂ of 7.9 that is too damped to count as a plasmon. The lowest zero that is sharp, or has little loss, is the plasmon at 15.74 eV.", "Up to 8 eV, the mean ε₂ of the transitions between bands has a local peak of 9.8 at 4.5 eV. It is already over 1 at 0.3 eV, the lowest energy that is looked at, so no onset is given. A clear window, in which it stays under 1 just above the plasmon, is looked for only where the plasmon lies under 5 eV.", "At 633 nm, by axis, ε is −8.3 + 11i along a, 0.42 + 19i along b and −3.3 + 15i along c. Depending on the polarisation, it reflects 64% along a, 53% along b and 54% along c, a contrast of 11 points.", "The absorption of a small sphere of it in water has no strong, clear peak between 0.5 and 5 eV, but rises to 64 μm² per μm³ by 5 eV. The sphere's plasmon needs ε₁ near −3.5 and a small ε₂.", "From 2.23 eV to 4.86 eV, ε₁ is negative for one polarisation and positive for another, and that is the widest of several such stretches. But to count as hyperbolic it has to be larger in size than ε₂ in both, and no such range is 0.05 eV wide. Within that stretch it comes nearest at 3.88 eV, where ε is 2.5 + 7.6i along a, 0.32 + 7.1i along b and −2.7 + 9.0i along c."]}, "run_times": {"this_property": ["r²SCAN single point with independent-particle optics (8 atoms, 480 k-points, 240-point k-mesh for the optics, 97 bands, k·p interpolation between the k-points): 91 s on 4 vCPUs (Intel Xeon)."]}}